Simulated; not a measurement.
{"formula": "CaMoO4", "space_group": "I4_1/a", "property": "the electronic and static permittivities, Born charges and optical vibrations at Γ", "method": {"name": "the dielectric response, starting from the crystal as relaxed in r²SCAN", "program": "our DFT code", "run_in": "r²SCAN", "as_run": ["Our DFT code calculated the response to a field and the vibrations at Γ by perturbation theory in r²SCAN, for the relaxed crystal."], "by_quantity": ["birefringence: r²SCAN, of the electrons alone, at long wavelengths; in size", "refractive index: r²SCAN, of the electrons alone, at long wavelengths"], "in_general": "Perturbation theory gives the electronic permittivity and, except in most magnets, the Born charges. Where it can't take the ground state's functional, another stands in. Harmonic vibrations give the ions' part. Against measurements, r²SCAN's electronic permittivity was typically 5% off (HSE06's 2%), at worst 31% high or 66% low, and the top frequency 3%. Across 120 crystals, r²SCAN's static permittivity was typically 4% off below 20, and 21% above. Our DFT code gives the electrons' response and force constants. A repeat uses VASP. Our own scripts take slopes where runs give only forces or Berry phases, impose symmetry and sum rules, find the modes, and apply Gonze and Lee's formulas."}, "notes": ["Our DFT code calculated the response to a field and the vibrations at Γ by perturbation theory in r²SCAN, for the relaxed crystal."], "values": {"electronic_permittivity": 3.75, "static_permittivity": 10.9, "refractive_index": 1.935, "birefringence": 0.003, "lowest_optical_vibration_at_Γ_in_cm⁻¹": 113, "highest_vibration_at_Γ_without_the_longitudinal_shift_in_cm⁻¹": 895, "highest_vibration_at_Γ_with_the_longitudinal_shift_in_cm⁻¹": 916}, "structure": {"origin_choice": 2, "cell": {"a": 5.226, "c": 11.383}, "sites": [["Ca", "4a", 0, 0.25, 0.125], ["Mo", "4b", 0, 0.25, 0.625], ["O", "16f", 0.1506, 0.0075, 0.7097]], "relaxed_in": "r²SCAN", "starting_structure": "a measured one from the Crystallography Open Database"}, "notes_on_the_results": {"notes": ["Electronic permittivity ε∞, with the ions held: 3.74 in the plane of a and b and 3.75 along c, with a mean of 3.75. Well below the gap and above the vibrations, the mean gives a refractive index of 1.935, and the birefringence is 0.003, with the higher index for a field along c.", "Born charges in e, as means over directions: Ca +2.87, Mo +4.54, O −1.85 (principal values −3.30, −1.21 and −1.05).", "Static permittivity, with the ions free and the cell held: 11.6 in the plane of a and b and 9.45 along c, with a mean of 10.9. Of the 7.12 that the ions add to the mean, 2.96 comes from the vibration at 204 cm⁻¹ (kinetic energy 76% Ca and 15% Mo), 1.05 from that at 249 cm⁻¹ (81% O and 12% Ca) and 1.01 from that at 151 cm⁻¹ (96% O). The polar vibrations' mean frequency, weighted by what each adds and taken over inverse squares, is 218 cm⁻¹.", "Optical vibrations at Γ, without the longitudinal shift, run from 113 to 895 cm⁻¹, and number 33. The lowest one's kinetic energy is 73% Mo and 24% O, and the highest one's 100% O. With the field that a long polar wave brings, the highest frequency in any direction is 916 cm⁻¹, and that vibration's kinetic energy is 79% O and 21% Mo."]}, "run_times": {"this_calculation": ["Our DFT code, r²SCAN DFPT Γ-point phonons, permittivity and Born charges with their ground state (12 atoms, 75 k-points): 4.0 min on 16 vCPUs (Intel Xeon)."]}}